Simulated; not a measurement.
{"material": "Fm-3m Cu(100) on I4/mmm WSi₂(001)", "family": "joints between two conductors", "design": {"substrate": "WSi2", "film": "Cu", "fit": 1}, "method": "One abrupt interface between two stoichiometric slabs in vacuum, at 0 K, with the film strained to the substrate. Indices are on the axes of each space group's standard setting. Each crystal was relaxed beforehand in r²SCAN+rVV10 in VASP. The learned potential PET-MAD ranked its faces and endings, and with D3 chose the arrangement, and but for magnetic metals and some other magnets set the film's thinning and inner displacements and each slab's far face, which DFT holds as they are. r²SCAN+rVV10 in our DFT code (PAW, 480 eV, dipole correction) relaxed up to 6 Å on each side of the interface, and the same atoms of each slab alone, for up to three pairs of endings. The values are those of the pair with the highest work of separation less the cost of its two cuts, which is the potential's less what the bare slabs gain in DFT.", "check_against_measurements": {"summary": "The works were compared with published values for 30 pairs. The 6 pairs of solid elements, whose values rest on estimated surface energies, were 0.27 J/m² off (root mean square), but the 24 of a metal on a carbide, nitride or boride, mostly measured as liquid drops and then raised by 28% (the median by which the solid metals' calculated surface energies exceed their liquids' measured surface tensions), were 1.3 J/m² too high on average, and their differences hardly beat predicting none (1.15 against 1.26 J/m²). The work functions of 41 faces, nearly all of elements, were 0.31 eV off, and 0.11 eV too low on average. Works between other compounds, and the distance, are unchecked. About a fifth of the library was added after this comparison: most of its magnets, ordered alloys and semimetals, every crystal of over 24 atoms, and those with Pr, Nd or a noble gas.", "properties": {"work of separation": {"bar": "missed, with an error in a change of 1.18 J/m², against a bar of 0.45 and 1.44 for predicting no change", "least_change_taken_as_resolved": "1.45 J/m²"}, "contact potential": {"bar": "missed, with an error in a change of 0.41 eV, against a bar of 0.30 and 0.82 for predicting no change", "least_change_taken_as_resolved": "0.45 eV"}}}, "warnings": ["Nothing tests how far the two crystals would react in time, or whether this interface could be grown. Other faces, endings or oxygen contents can give very different values."], "substrate": {"formula": "WSi2", "space_group": "I4/mmm", "lattice_lengths_A": [3.204, 3.204, 7.795], "face": "(001)", "cells_in_the_ending": 1, "outer_planes_before_relaxing": "Si, W at 1.3 Å, Si at 2.6 Å", "on_the_relaxed_bare_face": "each element's outermost atom lies at a depth of 0.0 Å for Si and 1.2 Å for W", "bare_work_function_eV": 4.61}, "film": {"formula": "Cu", "space_group": "Fm-3m", "lattice_lengths_A": [3.569, 3.569, 3.569], "face": "(100)", "cells_in_the_ending": 1, "outer_planes_before_relaxing": "Cu, Cu at 1.8 Å", "note": "The lattice lengths are the unstrained crystal's, and the bare levels the strained film's.", "bare_work_function_eV": 4.67}, "fit": "8 cells of Cu(100) on 5 of WSi₂(001), with [010] along [120], in 51.3 Å² and 101 atoms; the film is strained by +0.4% and +0.4% in the plane and −0.4% along its normal", "values": {"work_of_separation_J_per_m2": 3.37, "shortest_distance_across_A": 2.22, "contact_potential_eV": 0.06}, "standard_errors": {}, "definitions": {"work_of_separation_J_per_m2": "The energy to part the interface into two relaxed slabs, with the film still strained.", "shortest_distance_across_A": "The shortest distance between an atom of the substrate and one of the film.", "contact_potential_eV": "The film's work function less the substrate's, on the bare faces that join."}, "search": ["the learned potential PET-MAD, with D3's dispersion, relaxed 32 placings, and has a work of separation of 3.39 J/m² for this one", "WSi₂ ends, before relaxing and in one cell of its face, in Si, W at 1.3 Å, Si at 2.6 Å"], "other_endings": [], "bonding": "shortest distance across 2.22 Å (Cu–Si, the film's atom first); contacts within 1.17 times their covalent radii and 0.7 Å of both atoms' shortest: Cu–Si 29.2 per nm² at 2.22–2.82 Å, Cu–W 1.9 per nm² at 2.90 Å", "structure": {"cell_A": [[3.204, 6.407, 0.0], [-6.407, 3.204, 0.0], [0.0, 0.0, 35.84]], "symbols": "Si W Si Si W Si Si W Si Si W Si Si W Si Si W Si Si W Si Si W Si Si W Si Si W Si Si W Si Si W Si Si W Si Si W Si Si W Si Cu Cu Cu Cu Cu Cu Cu Cu Cu Cu Cu Cu Cu Cu Cu Cu Cu Cu Cu Cu Cu Cu Cu Cu Cu Cu Cu Cu Cu Cu Cu Cu Cu Cu Cu Cu Cu Cu Cu Cu Cu Cu Cu Cu Cu Cu Cu Cu Cu Cu Cu Cu Cu Cu Cu Cu", "substrate_atoms": 45, "positions_from_the_learned_potential_A": [[-1.6, 4.8, 6.65], [-3.2, 3.2, 7.93], [-1.6, 4.8, 9.18], [-3.2, 3.2, 10.48], [-1.6, 4.81, 11.77], [-3.2, 3.21, 13.07], [-1.6, 4.81, 14.39], [-3.2, 3.2, 15.66], [-1.6, 4.77, 16.93], [-1.6, 8.01, 6.65], [-3.2, 6.41, 7.93], [-1.6, 8.01, 9.18], [-3.2, 6.41, 10.48], [-1.6, 8.01, 11.77], [-3.2, 6.41, 13.07], [-1.59, 7.99, 14.37], [-3.21, 6.41, 15.66], [-1.67, 8.11, 16.88], [-4.8, 4.8, 6.65], [-6.4, 3.2, 7.93], [-4.8, 4.8, 9.18], [-3.2, 9.61, 10.48], [-4.81, 4.81, 11.77], [-6.41, 3.21, 13.04], [-4.78, 4.81, 14.37], [-6.4, 3.21, 15.55], [-4.93, 4.75, 16.91], [1.61, 4.8, 6.65], [0.0, 3.2, 7.93], [1.61, 4.8, 9.18], [0.0, 3.2, 10.48], [1.6, 4.81, 11.77], [-0.0, 3.2, 13.07], [1.59, 4.8, 14.36], [0.0, 3.2, 15.65], [1.69, 4.88, 16.87], [-1.6, 1.6, 6.65], [0.0, 6.41, 7.93], [-1.6, 1.6, 9.18], [0.0, 6.41, 10.48], [-1.6, 1.6, 11.77], [0.0, 6.41, 13.07], [-1.61, 1.62, 14.37], [0.0, 6.41, 15.66], [-1.5, 1.48, 16.91], [-4.67, 6.55, 29.19], [-3.06, 5.74, 27.48], [-4.66, 6.55, 25.71], [-3.06, 5.74, 23.97], [-4.67, 6.54, 22.27], [-3.17, 5.75, 20.56], [-4.7, 6.49, 18.53], [-6.27, 3.34, 29.19], [-4.67, 2.54, 27.48], [-6.27, 3.34, 25.71], [-4.66, 2.54, 23.97], [-6.27, 3.35, 22.18], [-4.69, 2.56, 20.38], [-6.27, 3.3, 18.42], [-3.86, 4.14, 29.19], [-2.26, 3.34, 27.48], [-3.86, 4.14, 25.71], [-2.26, 3.34, 23.97], [-3.89, 4.12, 22.22], [-2.3, 3.25, 20.53], [-3.62, 4.15, 18.64], [-1.46, 4.94, 29.19], [0.14, 4.14, 27.48], [-1.46, 4.94, 25.71], [0.14, 4.14, 23.97], [-1.46, 4.94, 22.19], [0.25, 4.08, 20.53], [-1.41, 4.98, 19.14], [-2.26, 7.35, 29.19], [-0.66, 6.55, 27.48], [-2.26, 7.35, 25.71], [-0.66, 6.55, 23.97], [-2.28, 7.37, 22.21], [-0.61, 6.66, 20.57], [-2.33, 7.19, 18.81], [-3.06, 1.74, 29.19], [-1.46, 0.94, 27.48], [-3.06, 1.74, 25.71], [-1.46, 0.94, 23.97], [-3.06, 1.75, 22.27], [-1.43, 0.97, 20.38], [-3.16, 1.71, 18.52], [-0.66, 2.54, 29.19], [-5.47, 4.94, 27.48], [-0.66, 2.54, 25.71], [-5.46, 4.94, 23.97], [-0.64, 2.52, 22.22], [-5.46, 4.9, 20.35], [-0.7, 2.7, 18.65], [0.94, 5.74, 29.19], [-3.86, 8.15, 27.48], [0.94, 5.75, 25.71], [-3.86, 8.15, 23.97], [0.97, 5.76, 22.22], [-3.88, 8.18, 20.42], [0.85, 5.79, 18.75]], "relaxed_positions_A": [[-1.6, 4.8, 6.65], [-3.2, 3.2, 7.93], [-1.6, 4.8, 9.18], [-3.2, 3.2, 10.48], [-1.6, 4.81, 11.77], [-3.21, 3.2, 13.07], [-1.6, 4.81, 14.39], [-3.21, 3.2, 15.69], [-1.6, 4.76, 16.92], [-1.6, 8.01, 6.65], [-3.2, 6.41, 7.93], [-1.6, 8.01, 9.18], [-3.2, 6.41, 10.48], [-1.6, 8.01, 11.77], [-3.2, 6.41, 13.07], [-1.6, 7.98, 14.38], [-3.21, 6.4, 15.69], [-1.69, 8.13, 16.88], [-4.8, 4.8, 6.65], [-6.4, 3.2, 7.93], [-4.8, 4.8, 9.18], [-3.2, 9.61, 10.48], [-4.81, 4.81, 11.77], [-6.41, 3.21, 13.04], [-4.77, 4.8, 14.38], [-6.4, 3.21, 15.56], [-4.96, 4.73, 16.92], [1.61, 4.8, 6.65], [0.0, 3.2, 7.93], [1.61, 4.8, 9.18], [0.0, 3.2, 10.48], [1.6, 4.81, 11.77], [-0.0, 3.19, 13.07], [1.58, 4.8, 14.38], [0.0, 3.2, 15.68], [1.72, 4.91, 16.88], [-1.6, 1.6, 6.65], [0.0, 6.41, 7.93], [-1.6, 1.6, 9.18], [0.0, 6.41, 10.48], [-1.6, 1.6, 11.77], [0.01, 6.4, 13.07], [-1.61, 1.63, 14.39], [-0.0, 6.41, 15.69], [-1.48, 1.45, 16.93], [-4.66, 6.56, 29.21], [-3.06, 5.76, 27.5], [-4.66, 6.56, 25.73], [-3.06, 5.76, 23.98], [-4.66, 6.55, 22.28], [-3.16, 5.75, 20.57], [-4.7, 6.5, 18.54], [-6.26, 3.36, 29.21], [-4.66, 2.56, 27.5], [-6.26, 3.36, 25.73], [-4.66, 2.56, 23.98], [-6.26, 3.36, 22.2], [-4.69, 2.57, 20.38], [-6.25, 3.3, 18.45], [-3.86, 4.16, 29.21], [-2.26, 3.36, 27.5], [-3.86, 4.16, 25.73], [-2.26, 3.36, 23.98], [-3.89, 4.13, 22.24], [-2.29, 3.28, 20.54], [-3.59, 4.17, 18.62], [-1.46, 4.96, 29.21], [0.14, 4.16, 27.5], [-1.46, 4.96, 25.73], [0.14, 4.16, 23.98], [-1.45, 4.95, 22.21], [0.24, 4.09, 20.55], [-1.38, 5.0, 19.12], [-2.26, 7.36, 29.21], [-0.66, 6.56, 27.5], [-2.26, 7.36, 25.73], [-0.66, 6.56, 23.98], [-2.28, 7.39, 22.23], [-0.61, 6.67, 20.58], [-2.35, 7.2, 18.8], [-3.06, 1.76, 29.21], [-1.46, 0.95, 27.5], [-3.06, 1.76, 25.73], [-1.46, 0.95, 23.98], [-3.05, 1.77, 22.28], [-1.42, 0.99, 20.39], [-3.18, 1.73, 18.52], [-0.66, 2.56, 29.21], [-5.46, 4.96, 27.5], [-0.66, 2.56, 25.73], [-5.46, 4.96, 23.98], [-0.64, 2.53, 22.23], [-5.46, 4.91, 20.35], [-0.72, 2.72, 18.65], [0.94, 5.76, 29.21], [-3.86, 8.16, 27.5], [0.95, 5.76, 25.73], [-3.86, 8.16, 23.98], [0.97, 5.78, 22.24], [-3.88, 8.19, 20.43], [0.87, 5.82, 18.76]], "largest_force_eV_per_A": 0.015}, "run_times": ["structure search with the learned potential PET-MAD and D3 (101 atoms): 114 s on 16 vCPUs (Intel Xeon).", "r²SCAN+rVV10 relaxation of a slab in our DFT code, 3 runs (45 to 101 atoms): 32 to 145 s each on 16 vCPUs (AMD EPYC).", "r²SCAN+rVV10 single point of a slab in our DFT code, 3 runs (45 to 101 atoms): 34 to 602 s each on 16 vCPUs (AMD EPYC, Intel Xeon)."]}